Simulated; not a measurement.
{"formula": "Rb2AuNpO6", "space_group": "I4/mmm", "property": "Mössbauer parameters", "of": {"nucleus": "237Np"}, "method": {"name": "r²SCAN", "program": "dft", "known_error": "In our tests its isomer shifts missed 6 measured ones by 6 mm/s on average, of a range of 92."}, "notes": ["The parameters are for atoms at rest. They are calculated with harder PAW data than usual. Velocities are for the γ ray of 59.54 keV. The coupling is eQVzz, for the ground level's tabulated quadrupole moment Q of +3886 mb (Stone, IAEA, INDC(NDS)-0833, 2021).", "The isomer shift is against NpAl₂, from the density at the nucleus by a straight line that is fitted to the measured shifts of 6 sites. So few sites, of which only one is in a metal, make the known error itself unsure. The one of Np(VI) was missed by 16 mm/s when it was left out of the fit. We haven't compared this nucleus's calculated couplings with measured ones.", "Spin–orbit coupling is left out, which can move the gradients at and beside Au and Np. In our tests it moved some heavy elements' by next to nothing, and Bi's in Bi₂Se₃ by over half.", "The remaining notes are on the crystal's structure and ground state.", "Where empty 5f levels set the gap, that in r²SCAN can be far narrower than a hybrid functional's, and we haven't tested it against measurement.", "With spin–orbit coupling a gap in r²SCAN is usually too narrow, so it needn't be nearer the real one than the gap without."], "structure": {"cell": {"a": 5.761, "c": 9.951}, "sites": [["Rb", "4d", 0, 0.5, 0.25], ["Au", "2a", 0, 0, 0], ["Np", "2b", 0, 0, 0.5], ["O", "4e", 0, 0, 0.3143], ["O", "8h", 0.2426, 0.2426, 0]], "relaxed_in": "r²SCAN", "starting_structure": "a calculated one from the Alexandria database"}, "values": {"sites": {"Np": {"isomer_shift_mm_per_s": -75, "quadrupole_coupling_mm_per_s": 165.98, "Vzz_1e21_V_per_m2": 84.8, "asymmetry": 0, "Vzz_axis": "along c (towards a neighbouring O)"}}}, "ground_state": {"method": "r²SCAN", "program": "dft", "energy_above_hull_meV_per_atom": 21, "magnetic_order": "none"}, "run_times": {"this_property": ["r²SCAN single point with electric field gradients (10 atoms, 245 k-points, 800 eV cutoff): 50 s on 4 vCPUs (Intel Xeon)."]}}